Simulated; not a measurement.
{"formula": "YbRu2O6", "space_group": "P-31m", "property": "Bader charges", "method": {"name": "r²SCAN, with Bader's analysis of the density", "program": "our DFT code", "known_error": "In our tests on over 100 crystals, our DFT code's and VASP's mean charges of an element differed by 0.01 e in the median, and by about 0.3 e at most, in perchlorates, where our DFT code's match a calculation with all the electrons."}, "notes": ["A Bader charge is not an oxidation state: in a salt it's usually smaller, and in an alloy it also counts how the atoms share the space.", "Our own script averages the atoms' charges, and gives any maximum of the density on a bond between two like atoms of a non-metal or metalloid to those atoms.", "The values leave out spin–orbit coupling.", "The remaining notes are on the crystal's structure and ground state.", "r²SCAN binds trivalent Yb too weakly, by about 0.6 eV for each Yb atom beyond its usual error, and divalent YbCl₂ by 0.4, in our tests against measurement. It also puts Yb's filled 4f levels too high, which narrows the gap of a compound of divalent Yb or closes it.", "Beside the open 4f shell of trivalent Ce, Eu or Yb, the gap in r²SCAN usually opens at the 4f levels, and was 4 to 8 times too narrow in our tests on five oxides.", "The magnetic orders were compared without spin–orbit coupling, which is strong on Ru, and can change which is lowest.", "r²SCAN can choose the wrong magnetic order, or give one to a crystal that really has none."], "caution": "The crystal's structure or ground state is in some doubt; see the notes after the results.", "values": {"mean_charges_e": {"Yb": 2.18, "Ru": 2.02, "O": -1.04}, "mean_basin_volumes_Å3": {"Yb": 12.8, "Ru": 10.1, "O": 12.6}}, "structure": {"cell": {"a": 5.081, "c": 4.868}, "sites": [["Yb", "1a", 0, 0, 0], ["Ru", "2d", "1/3", "2/3", 0.5], ["O", "6k", 0.3546, 0, 0.2777]], "relaxed_in": "r²SCAN", "starting_structure": "a guess, made by putting other elements into another crystal's structure, and relaxing or resizing it with learned potentials"}, "ground_state": {"method": "r²SCAN", "program": "our DFT code", "energy_above_hull_meV_per_atom": 9, "magnetic_order": "antiferromagnetic", "kind_of_order_is_decided_in_this_method": false}, "notes_on_the_results": {"notes": ["The remaining notes are on the crystal's structure and ground state.", "The magnetic order is undecided, since the states that were compared may fill their orbitals differently.", "An earlier run with moments ended about 51 meV per atom below the ground state that is given, in a state of the electrons that the final runs didn't find again. So the crystal's energy is probably too high by about that, and the differences between its magnetic orders are in doubt.", "In its magnetic order, a distortion strains the crystal by up to 1.3% and shifts atoms by up to 0.07 Å, which is averaged out in the structure that is given."]}, "run_times": {"this_property": ["Our DFT code, r²SCAN single point with Bader charges (18 atoms, 224 k-points, spin-polarised): 4.0 min on 16 vCPUs (Intel Xeon)."]}}